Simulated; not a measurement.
{"formula": "GeSb2Te4", "space_group": "R-3m", "property": "electric field gradients and quadrupole couplings", "method": {"name": "r²SCAN+rVV10", "program": "dft", "known_error": "These runs use's own PAW data, which differ from the ground state's."}, "notes": ["The gradients are for atoms at rest. Vzz is the tensor's principal value of largest size. A coupling is the size of eQVzz/h, for the isotope's tabulated quadrupole moment Q (Stone, IAEA, INDC(NDS)-0833, 2021). A site's number counts its element's sites in the structure's order.", "Spin–orbit coupling is left out, which can move the gradients at and beside Sb and Te. In our tests it moved some heavy elements' by next to nothing, and Bi's in Bi₂Se₃ by over half.", "The remaining notes are on the crystal's structure and ground state.", "Without spin–orbit coupling, a narrow gap in r²SCAN+rVV10 of a compound of Sb, Te, Hg or Tl can be too wide as well as too narrow.", "With spin–orbit coupling a gap in r²SCAN+rVV10 is usually too narrow, so it needn't be nearer the real one than the gap without."], "values": {"sites": {"Ge": {"Vzz_1e21_V_per_m2": 0.56, "asymmetry": 0.0, "isotope": "73Ge", "quadrupole_coupling_size_MHz": 2.64, "highest_NQR_line_MHz": 0.44}, "Sb": {"Vzz_1e21_V_per_m2": 0.48, "asymmetry": 0.0, "Vzz_axis": "along c", "isotope": "121Sb", "quadrupole_coupling_size_MHz": 6.29, "highest_NQR_line_MHz": 1.89}, "Te1": {"Vzz_1e21_V_per_m2": -3.41, "asymmetry": 0.0}, "Te2": {"Vzz_1e21_V_per_m2": 5.92, "asymmetry": 0.0}}}, "structure": {"cell": {"a": 4.26, "c": 41.376}, "sites": [["Ge", "3a", 0, 0, 0], ["Sb", "6c", 0, 0, 0.4224], ["Te", "6c", 0, 0, 0.1302], ["Te", "6c", 0, 0, 0.2928]], "relaxed_in": "r²SCAN+rVV10", "starting_structure": "a calculated one from the Alexandria database"}, "ground_state": {"method": "r²SCAN+rVV10", "program": "dft", "energy_above_hull_meV_per_atom": 8, "magnetic_order": "none"}, "notes_on_the_results": {"notes": ["By Löwdin's projections in the DFT code, Sb's p orbital along the axis of Vzz holds 0.92 electrons, and the two across it 0.92 each on average. These counts move charge from anions to cations, so they compare only between sites with like neighbours, and to about 0.03 electron. In our tests an imbalance of under 0.2 electron followed the gradient poorly."]}, "run_times": {"this_property": ["r²SCAN+rVV10 single point with electric field gradients (7 atoms, 2,000 k-points): 59 s on 4 vCPUs (Intel Xeon).", "r²SCAN+rVV10 single point with electric field gradients on a coarser k-mesh as a check (7 atoms, 1,024 k-points): 25 s on 4 vCPUs (Intel Xeon).", "r²SCAN+rVV10 single point (7 atoms, 196 k-points): 23 s on 4 vCPUs (Intel Xeon).", "Together these used 7.1 vCPU-minutes."]}}